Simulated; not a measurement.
{"formula": "CdAs2", "space_group": "I4_122", "property": "electric field gradients and quadrupole couplings", "method": {"name": "r²SCAN+rVV10", "program": "dft", "known_error": "In our tests on 74 crystals, 83 quadrupole couplings of various elements lay typically 10% from the measured ones, and within 25% four times in five, though small ones can be far off."}, "notes": ["The gradients are for atoms at rest. Vzz is the tensor's principal value of largest size. A coupling is the size of eQVzz/h, for the isotope's tabulated quadrupole moment Q (Stone, IAEA, INDC(NDS)-0833, 2021)."], "caution": "Some of these results are doubtful; see the notes after them.", "structure": {"cell": {"a": 7.98, "c": 4.693}, "sites": [["Cd", "4a", 0, 0, 0], ["As", "8f", 0.4397, 0.25, 0.125]], "relaxed_in": "r²SCAN+rVV10", "starting_structure": "a calculated one from the Materials Project"}, "values": {"sites": {"Cd": {"Vzz_1e21_V_per_m2": 7.65, "asymmetry": 0.19}, "As": {"Vzz_1e21_V_per_m2": -14.5, "asymmetry": 0.95, "Vzz_axis": "at 88° to its shortest bond (to As)", "isotope": "75As", "quadrupole_coupling_size_MHz": 109, "highest_NQR_line_MHz": 62.3}}}, "ground_state": {"method": "r²SCAN+rVV10", "program": "dft", "energy_above_hull_meV_per_atom": 0, "magnetic_order": "none"}, "notes_on_the_results": {"notes": ["By Löwdin's projections, As's p orbital along the axis of Vzz holds 1.55 electrons, and the two across it 1.09 each on average. These counts move charge from anions to cations, so they compare only between sites with like neighbours, and to about 0.03 electron. They can explain a change of tens of percent in a gradient, but no smaller one.", "Where the asymmetry is near 1, Vzz's sign and axis say little.", "The remaining notes are on the crystal's structure and ground state.", "At its size, the gap in r²SCAN+rVV10 is typically 20 to 40% too narrow, by our tests, and can be under half the real one."]}, "run_times": {"this_property": ["r²SCAN+rVV10 single point with electric field gradients (6 atoms, 256 k-points): 8 s on 4 vCPUs (AMD EPYC).", "r²SCAN+rVV10 single point (6 atoms, 256 k-points): 9 s on 4 vCPUs (AMD EPYC).", "Together these used 68 vCPU-seconds."]}}